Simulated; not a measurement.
{"formula": "CrCo2Ni9", "space_group": "P4/mmm", "property": "optical response and colour of a metal", "method": {"name": "r²SCAN", "program": "dft", "known_error": "In our tests on 21 metals, its reflectance near 633 nm missed the measured one by 4 percentage points in the median, but by 19 to 28 in copper, TiN and AuAl₂, and in an earlier test by 38 in VN."}, "notes": ["The spectrum is that of independent particles, without local fields or spin–orbit coupling. The free electrons' damping isn't calculated, but taken as 0.1 eV. The transitions between bands are smeared by 0.1 eV, and their lifetimes, which would smooth peaks and dips, are left out.", "A reflectance is a flat surface's at normal incidence, and the colour is that of its mirror reflection in daylight. They and ε are means over polarisations. The film is free-standing and has that mean ε, and the sunlight is AM1.5G. The sphere is far smaller than the wavelength, and a value for a range is a mean over photon energy.", "These are the figures of the magnetic order that is given, and can change much with that order. The plasma energy and colour can be far off if the moments are false.", "The lowest plasmon is taken as the first energy at which ε₁ rises through zero with an ε₂ under 2, or under 5 if that zero is sharp. The strongest peak of energy loss can lie far higher. Over 8 eV ε₁ often grazes zero, so the plasmon can be many eV wide, and another zero could have counted. Its energy hasn't been tested against measurement.", "The remaining notes are on the crystal's structure and ground state.", "r²SCAN puts the magnetic metals Cr, Fe and Co too low in energy beside many of their compounds, so one that has been made can seem unstable, most of all where that element is among its competing phases.", "r²SCAN can give a metal moments that are too large, or that the real one lacks, and can choose the wrong order."], "structure": {"cell": {"a": 3.488, "c": 10.647}, "sites": [["Cr", "1a", 0, 0, 0], ["Co", "2g", 0, 0, 0.3341], ["Ni", "1c", 0.5, 0.5, 0], ["Ni", "2e", 0, 0.5, 0.5], ["Ni", "2h", 0.5, 0.5, 0.3352], ["Ni", "4i", 0, 0.5, 0.1709]], "relaxed_in": "r²SCAN", "starting_structure": "a calculated one from the Alexandria database"}, "values": {"unscreened_plasma_energy_of_free_electrons_eV": 4.35, "least_unscreened_plasma_energy_over_polarisations_eV": 3.62, "polarisation_of_plasmon_and_onset": "across c", "lowest_plasmon_eV": 11.58, "interband_onset_eV": null, "reflectance_percent": {"450 nm": 64, "550 nm": 66, "633 nm": 68, "650 nm": 68}, "permittivity_at_633_nm": {"ε1": -13, "ε2": 26}, "interband_ε2": {"0.5 eV": 74, "0.75 eV": 79, "1 eV": 59, "1.25 eV": 51, "1.5 eV": 39, "2 eV": 25, "3 eV": 15, "5 eV": 4.4}, "plasmonic_quality_−ε1/ε2_at_633_nm": 0.49, "colour_CIELAB": {"L*": 85, "a*": 1, "b*": 2, "C*": 2}, "sunlight_absorbed_by_an_opaque_piece_percent": 30, "daylight_through_a_10_nm_film_percent": 17, "width_of_hyperbolic_range_eV": 0.0, "absorption_of_a_small_sphere_in_water_um2_per_um3": {"400 to 700 nm": 12, "700 to 1350 nm": 3.1}, "mean_interband_ε2_from_800_to_2500_nm": 60}, "ground_state": {"method": "r²SCAN", "program": "dft", "energy_above_hull_meV_per_atom": 35, "magnetic_order": "ferromagnetic"}, "notes_on_the_results": {"notes": ["The free electrons' plasma energy is 4.35 eV (4.7 across c and 3.6 along c). The plasmon is given for light polarised across c, where the crystal conducts best. That polarisation's ε₁ first rises through zero at 5.40 eV, but with an ε₂ of 5.5 that is too damped to count as a plasmon. The lowest zero that is sharp, or has little loss, is the plasmon at 11.58 eV.", "Up to 8 eV, the mean ε₂ of the transitions between bands has a local peak of 7.0 at 5.7 eV. For light polarised across c, the ε₂ of the transitions between bands is already over 1 at 0.3 eV, the lowest energy that is looked at, so no onset is given. A clear window, in which it stays under 1 just above the plasmon, is looked for only where the plasmon lies under 5 eV.", "At 633 nm, depending on the polarisation, it reflects 66% across c and 71% along c, a contrast of 5 points.", "Between 0.5 and 5 eV, a small sphere of it in water absorbs with its most prominent peak at 4.91 eV, where its cross-section for each volume is 111 μm² per μm³ and ε is −2.5 + 4.3i. The sphere's plasmon needs ε₁ near −3.5 and a small ε₂.", "From 0.55 eV to 0.82 eV, ε₁ is negative for one polarisation and positive for another, and that is the widest of several such stretches. But to count as hyperbolic it has to be larger in size than ε₂ in both, and no such range is 0.05 eV wide. Within that stretch it comes nearest at 0.64 eV, where ε is −34 + 85i across c and 18 + 83i along c."]}, "run_times": {"this_property": ["r²SCAN single point with independent-particle optics (12 atoms, 726 k-points, 363-point k-mesh for the optics, 217 bands, k·p interpolation between the k-points, spin-polarised): 65 s on 16 vCPUs (AMD EPYC)."]}}